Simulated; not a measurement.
{"formula": "FeRh3Pt2", "space_group": "P4/mmm", "property": "magnetocrystalline anisotropy and orbital moments", "method": {"name": "r²SCAN with spin–orbit coupling, in the projected form, by second variation, summed by tetrahedra, without the spins' canting", "program": "dft", "known_error": "On 20 ferromagnetic metals in our tests, given their measured structures and orders, it had the measured easy direction for 16 and the anisotropy constant within a factor of two for 10, but another order can reverse its sign. r²SCAN has no unique form for spins that can tilt. On 60 random magnets with small cells, in the DFT code but with smearing, older PAW data and coarser k-meshes, the spin–orbit part in its multicollinear form, which we trust less, differed from the projected form's by a median of 21%, and had the other sign for 6."}, "notes": ["In the calculated order, spins are opposed in half of the Fe–Fe pairs at 2.74 Å and in half at 3.88 Å. The real crystal's pattern can be another.", "The anisotropy is for 0 K, and includes the dipolar energy. We haven't tested the orbital moments against measurements.", "An element's sites are numbered as they come in the structure.", "The remaining notes are on the crystal's structure and ground state.", "r²SCAN puts the magnetic metals Cr, Fe and Co too low in energy beside many of their compounds, so one that has been made can seem unstable, most of all where that element is among its competing phases.", "The magnetic orders were compared without spin–orbit coupling, which is strong on Rh, and can change which is lowest.", "r²SCAN can give a metal moments that are too large, or that the real one lacks, and can choose the wrong order."], "caution": "Some of these results are doubtful; see the notes after them.", "values": {"anisotropy_constant_MJ_per_m3": 0.47, "anisotropy_energy_meV_per_magnetic_atom": 0.25, "easy_axis": "[−0.30 0.30 1]", "hard_axis": "[−1 1 −0.04]", "direction_is_clear_of_the_k_point_error": true, "spin_magnetisation_T": 0.17, "orbital_moments_μB": {"spins along [−0.30 0.30 1]": {"Fe": 0.044, "Rh1": 0.042, "Rh2": 0.019, "Pt": 0.041}, "spins along [110]": {"Fe": 0.046, "Rh1": 0.043, "Rh2": 0.019, "Pt": 0.037}}}, "structure": {"cell": {"a": 2.74, "c": 11.241}, "sites": [["Fe", "1a", 0, 0, 0], ["Rh", "1d", 0.5, 0.5, 0.5], ["Rh", "2h", 0.5, 0.5, 0.1501], ["Pt", "2g", 0, 0, 0.3279]], "relaxed_in": "r²SCAN", "starting_structure": "a calculated one from the Alexandria database"}, "ground_state": {"method": "r²SCAN", "program": "dft", "energy_above_hull_meV_per_atom": 103, "magnetic_order": "ferrimagnetic"}, "notes_on_the_results": {"notes": ["Spin–orbit coupling is added to the collinear state by second variation. In r²SCAN the spin moments within atomic spheres are Fe ±3.23; Rh1 0.77 and 0.72; Rh2 0.30, −0.19 and −0.22; Pt 0.23 μB. The magnetic atoms are taken to be those of Fe.", "The easiest direction is [−0.30 0.30 1]. Spins along [110] cost 0.245 meV per magnetic atom more, and along [−1 1 −0.04], the hardest, 0.937. The barrier between the first two is K = 0.47 MJ/m³, to within about 0.06 from the k-points and how they are summed. The order has less symmetry than the crystal, and these directions are for one of its domains.", "In meV per magnetic atom, the energy along [110] less that along [−0.30 0.30 1] is made of +0.320 from spin–orbit coupling in second variation with smearing, −0.050 from removing the smearing and −0.024 from the dipolar fields between the atoms (without a sample's shape). Half the change in each element's spin–orbit energy is Fe −0.104, Rh −0.650, Pt +0.979. That splits what two elements cause together equally between them, and would add up to the first part if second order were exact.", "Orbital moments are means over a site's atoms, projected on orthogonalised (Löwdin) atomic orbitals, in second variation, and positive where parallel to the atom's spin.", "The anisotropy field 2|K|/M would be 6.9 T and the hardness 4.52, but no field, magnetic hardness or energy product is given as a value where μ₀M is under 0.2 T.", "The elements' parts nearly cancel, so second variation may be far off a self-consistent result.", "The dipolar part is summed over the spin density of the run without spin–orbit coupling. It leaves out each atom's field on itself, taking an atom to be all the points that lie nearest to it.", "In its projected form, r²SCAN sees the spin density only along the direction that is being tested, so a tilt of the spins away from that direction has no exchange field. Symmetry lets the spins cant when they lie along some of these directions. The projected form leaves out the energy of that canting, which can exceed the whole anisotropy, and reverse its sign.", "The finest k-mesh has 5,292 points. The directions' energies are summed on it by tetrahedra, which have no smearing but converge more slowly with the k-mesh. The density, the spin and orbital moments and the elements' shares have a Gaussian smearing of 0.1 eV. The PAW data and the cutoff, of 627 eV, are the defaults of the DFT code.", "The remaining notes are on the crystal's structure and ground state.", "In its magnetic order, a distortion shifts atoms by up to 0.03 Å, which is averaged out in the structure that is given."]}, "run_times": {"this_property": ["r²SCAN single point (24 atoms, 196 k-points, spin-polarised): 66 s on 16 vCPUs (Intel Xeon).", "NumPy and SciPy, dipolar sum over the spin density: 8 s on 16 vCPUs (Intel Xeon).", "r²SCAN single point with force-theorem magnetic anisotropy, continued from the converged state, 3 runs (24 atoms, 196 k-points, spin-polarised): from 4.5 min to 54 min (5,292-point k-mesh for the non-self-consistent bands) on 16 vCPUs (Intel Xeon), summing to 75 min.", "Together these used 20 vCPU-hours."]}}